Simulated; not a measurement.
{"formula": "Cu2InTe3", "space_group": "Cc", "property": "electric field gradients and quadrupole couplings", "method": {"name": "r²SCAN+rVV10", "program": "dft", "known_error": "In our tests on 74 crystals, 83 quadrupole couplings of various elements lay typically 10% from the measured ones, and within 25% four times in five, though small ones can be far off."}, "notes": ["The gradients are for atoms at rest. Vzz is the tensor's principal value of largest size. A coupling is the size of eQVzz/h, for the isotope's tabulated quadrupole moment Q (Stone, IAEA, INDC(NDS)-0833, 2021). A site's number counts its element's sites in the structure's order.", "Spin–orbit coupling is left out, which can move the gradients at and beside In and Te. In our tests it moved some heavy elements' by next to nothing, and Bi's in Bi₂Se₃ by over half."], "caution": "Some of these results are doubtful; see the notes after them.", "structure": {"cell": {"a": 7.455, "b": 12.856, "c": 7.387, "beta": 109.31}, "sites": [["Cu", "4a", 0, 0.0818, 0], ["Cu", "4a", 0.01, 0.2466, 0.5007], ["In", "4a", 0.0138, 0.41, 0.014], ["Te", "4a", 0.3637, 0.0957, 0.1101], ["Te", "4a", 0.3695, 0.2663, 0.6372], ["Te", "4a", 0.4096, 0.4168, 0.1373]], "relaxed_in": "r²SCAN+rVV10", "starting_structure": "a calculated one from the Alexandria database"}, "values": {"sites": {"Cu1": {"Vzz_1e21_V_per_m2": -0.48, "asymmetry": 0.3, "Vzz_axis": "at 65° to its shortest bond (to Te)", "isotope": "63Cu", "quadrupole_coupling_size_MHz": 2.54, "highest_NQR_line_MHz": 1.29}, "Cu2": {"Vzz_1e21_V_per_m2": -0.36, "asymmetry": 0.43, "Vzz_axis": "at 46° to its shortest bond (to Te)", "isotope": "63Cu", "quadrupole_coupling_size_MHz": 1.9, "highest_NQR_line_MHz": 0.977}, "In": {"Vzz_1e21_V_per_m2": -3.58, "asymmetry": 0.99, "isotope": "115In", "quadrupole_coupling_size_MHz": 66.9, "highest_NQR_line_MHz": 10.2}, "Te1": {"Vzz_1e21_V_per_m2": -18.2, "asymmetry": 0.49}, "Te2": {"Vzz_1e21_V_per_m2": 19.3, "asymmetry": 0.16}, "Te3": {"Vzz_1e21_V_per_m2": 19.2, "asymmetry": 0.03}}}, "ground_state": {"method": "r²SCAN+rVV10", "program": "dft", "energy_above_hull_meV_per_atom": 2, "magnetic_order": "none"}, "notes_on_the_results": {"notes": ["At Cu1, a coarser mesh of k-points changes the gradient by 17%.", "At Cu2, a coarser mesh of k-points changes the gradient by 22%.", "By Löwdin's projections, Cu1's d orbitals hold 9.76 electrons, and dxy + dx²−y² − (dxz + dyz)/2 − dz² is −0.03, with z along the axis of Vzz; Cu2's d orbitals hold 9.76 electrons, and dxy + dx²−y² − (dxz + dyz)/2 − dz² is −0.02, with z along the axis of Vzz. These counts move charge from anions to cations, so they compare only between sites with like neighbours, and to about 0.03 electron. A positive imbalance makes Vzz more positive, but uneven p orbitals, which aren't counted, often outweigh it.", "At In, Te1, Te2 and Te3, a coarser mesh of k-points may change the gradient by up to a quarter, or by 0.04 × 10²¹ V/m² where it is small.", "Where the asymmetry is near 1, Vzz's sign and axis say little."]}, "run_times": {"this_property": ["r²SCAN+rVV10 single point with electric field gradients, 2 runs (12 atoms): 40 s (288 k-points) and 70 s (576 k-points) on 16 vCPUs.", "r²SCAN+rVV10 single point (12 atoms, 288 k-points): 61 s on 16 vCPUs (AMD EPYC).", "Together these used 46 vCPU-minutes."]}}